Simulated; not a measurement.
{"formula": "NiIr", "space_group": "P4/mmm", "property": "plasma frequency and Fermi velocity", "method": {"name": "r²SCAN", "program": "The DFT code and BoltzTraP2 26.3.1", "known_error": "In our tests on 28 metals, its plasma frequencies missed the measured ones by 13% in the median and were mostly too high, most of all in the magnets Fe and FeSn, at 1.7 and 2.6 times the measured."}, "notes": ["BoltzTraP2 interpolated the bands from 2223 irreducible k-points. The sums over the Fermi surface are at 300 K, without spin–orbit coupling. The plasma frequency is Drude's, unscreened. All electrons are taken to have one mean free path λ, which isn't calculated. Correlations that make electrons heavier are left out.", "These are the figures of the magnetic order that is given, and can change much with that order."], "caution": "The crystal's structure or ground state is in some doubt; see the notes after the results.", "values": {"plasma_frequency_eV": 5.9, "rms_fermi_velocity_1e5_m_per_s": 4.38, "resistivity_times_mean_free_path_1e-16_ohm_m2": 7.01, "lowest_plasma_frequency_eV": 4.53, "highest_plasma_frequency_eV": 6.48, "resistivity_times_mean_free_path_along_best_axis_1e-16_ohm_m2": 6.02, "resistivity_times_mean_free_path_along_worst_axis_1e-16_ohm_m2": 10.4}, "structure": {"cell": {"a": 2.653, "c": 3.541}, "sites": [["Ni", "1a", 0, 0, 0], ["Ir", "1d", 0.5, 0.5, 0.5]], "relaxed_in": "r²SCAN", "starting_structure": "a calculated one from the Alexandria database"}, "ground_state": {"method": "r²SCAN", "program": "dft", "energy_above_hull_meV_per_atom": 71, "magnetic_order": "antiferromagnetic"}, "notes_on_the_results": {"notes": ["The plasma frequency is 6.48 eV in the ab plane and 4.53 along c, with a root mean square of 5.90. On their own k-mesh, these sums have 0.87 states per eV and atom at the Fermi level.", "The resistivity times λ is 6.02 × 10⁻¹⁶ Ω m² in the ab plane and 10.4 along c, with a harmonic mean of 7.01.", "The remaining notes are on the crystal's structure and ground state.", "The crystal lies 71 meV per atom above another structure of this formula, one from Alexandria in space group I4_1/amd.", "DFT often gives a metal weak moments that the real one lacks, so this one's may not be real.", "Spin–orbit coupling takes the ground state's largest spin moment from 0.54 to 0.37 μB."]}, "run_times": {"this_property": ["r²SCAN single point with band energies, 9 runs (4 atoms, 4,500 k-points, spin-polarised): from 13 s (bands at 163 k-points) to 17 s (bands at 905 k-points) on 16 vCPUs (AMD EPYC), summing to 2.1 min.", "BoltzTraP2, band interpolation and Boltzmann transport, 4 runs (4 atoms, 12 bands): from 13 s (163 irreducible k-points) to 54 s (2,223 irreducible k-points) on 4 vCPUs (Intel Xeon), summing to 1.8 min.", "Together these used 41 vCPU-minutes."]}}